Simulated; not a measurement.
{"formula": "Ba3Sr5Ti8O24", "space_group": "P4/mmm", "property": "band gap under pressure", "method": {"name": "r²SCAN, from cells of slightly less and more volume with the shape and atoms relaxed, at 0 K", "program": "dft", "known_error": "In our tests of r²SCAN on nine mostly stiff crystals without moments, the gap's dE/d ln V was on average 1.0 eV from the measured one and its dE/dP 7 meV per GPa, though a soft crystal's error per GPa can be many times that."}, "notes": ["The remaining notes are on the crystal's structure and ground state.", "The gap in r²SCAN is typically 20 to 30% too narrow, by our tests."], "caution": "Some of these results are doubtful; see the notes after them.", "structure": {"cell": {"a": 7.88, "c": 7.879}, "sites": [["Ba", "1a", 0, 0, 0], ["Ba", "2f", 0, 0.5, 0], ["Sr", "1b", 0, 0, 0.5], ["Sr", "1c", 0.5, 0.5, 0], ["Sr", "1d", 0.5, 0.5, 0.5], ["Sr", "2e", 0, 0.5, 0.5], ["Ti", "8r", 0.2513, 0.2513, 0.2538], ["O", "4j", 0.2534, 0.2534, 0], ["O", "4k", 0.2515, 0.2515, 0.5], ["O", "8s", 0.251, 0, 0.2575], ["O", "8t", 0.2528, 0.5, 0.2554]], "relaxed_in": "r²SCAN", "starting_structure": "a calculated one from the Materials Project"}, "values": {"gap_slope_with_pressure_meV_per_GPa": 12.6, "gap_slope_with_log_volume_eV": -2.35, "least_direct_gap_slope_with_log_volume_eV": null, "hydrostatic_bulk_modulus_GPa": 186}, "ground_state": {"method": "r²SCAN", "program": "dft", "energy_above_hull_meV_per_atom": 5, "band_gap_eV": 2.22, "magnetic_order": "none"}, "notes_on_the_results": {"notes": ["With 2% less and more volume (steps of 0.02 in ln V), and the shape and atoms relaxed, the pressure changes by +3.88 and −3.55 GPa, which is a bulk modulus of 186 GPa. Each 1% of volume changes a by 0.33% and c by 0.34%.", "The r²SCAN gap changes by +47 meV when squeezed and by −47 meV when stretched, so dE/d ln V is −2.35 eV and dE/dP is 12.6 meV per GPa.", "The least direct gap is given no slope, since the cell folds the bands of a smaller one.", "Its elastic constants didn't settle whether the structure is mechanically stable, and these results are for it with its symmetry kept."]}, "run_times": {"this_property": ["r²SCAN relaxation in a fixed cell, 5 runs (40 atoms, 5×5×5 k-mesh): from 20 s (1 step) to 35 s (3 steps) on 16 vCPUs (AMD EPYC), summing to 2.3 min.", "r²SCAN single point with band energies, 3 runs (40 atoms, 3×3×3 k-mesh, bands at 25 k-points): 8 to 14 s each on 16 vCPUs (AMD EPYC), summing to 31 s.", "Together these used 45 vCPU-minutes."]}}